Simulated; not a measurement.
{"defect": "Al in place of Si", "place": "3.7 Å into the amorphous SiO₂ from interface 1, the metal face, (0001), of Al₀.₂₅Ga₀.₇₅N under SiO₂", "stack": "SiO₂ on the polar faces of Al₀.₂₅Ga₀.₇₅N", "series": ["Al on the Si site of amorphous SiO₂ in a stack of SiO₂ on the polar faces of Al₀.₂₅Ga₀.₇₅N, by its depth at interface 1, the metal face, (0001), of Al₀.₂₅Ga₀.₇₅N under SiO₂"], "model": "The clean cell has 266 atoms and is 11.5 × 11.5 Å in the plane. It repeats 12 Å of Al₀.₂₅Ga₀.₇₅N and 13 Å of amorphous SiO₂, with no vacuum. In the plane the Al₀.₂₅Ga₀.₇₅N has r²SCAN's lattice constant of GaN (a = 3.184 Å). About a quarter of each plane's cations are Al, at random, but its band edges are an ordered alloy's. The film is one small, fully bonded network of about 2.3 g/cm³, which stands in for the glass. Interface 1 has nine Ga–O and three Al–O bonds to the film. Interface 2 has seven N–Si and four N–Ga bonds to the film, with four Ga atoms in the film beside it. Both faces' bonding was chosen by counting electrons, to fill every bond and to offset the crystal's polarisation. The cell has one threefold Al atom and three threefold O atoms. The cell began with the bonds of a model of SiO₂ on the polar faces of GaN. That is one of 48 networks that were annealed by switching bonds under a model of springs, with six H atoms on chosen sorts of site. The learned potential PET-MAD relaxed the lowest, and r²SCAN chose among eight for a low energy, a clean gap, a small field in the channel and a usual density. The cell was aged until 47 anneals and pushes with PET-MAD proposed nothing that r²SCAN put 0.01 eV lower. r²SCAN then relaxed its atoms and its period. A real interface has many local structures, and this is only one.", "method": "Plane-wave PAW DFT in our DFT code, with waves that fade out about a cutoff of 510 eV and end at 561, the one k-point (¼, ¼, ¼) and 0.01 eV of Gaussian smearing. The meta-GGA r²SCAN and the screened hybrid HSE06 each relaxed all the atoms, at a fixed lattice. The learned potential PET-MAD, which knows no charge, relaxed 48 starts near this site and proposed 15 forms. Rough neutral single points, and then the relaxed states' orbitals, suggested which charges could be stable with the Fermi level between about -1.0 and 5.3 eV on HSE06's scale below. No charge past ±4 was tried, nor past ±2 in a cell that differs from the clean one only by an O atom or an added H. r²SCAN relaxed the likeliest forms, and some that were built by rule, with the charge +1, 0 or −1. In each charge that it held, it also relaxed any new form among the lowest two that another learned potential found from those forms and 32 or more distortions. That search had two rounds, whose starts and forms are counted together, repeats included. The second had more and other distortions, and handed up to twice as many forms to r²SCAN. HSE06 relaxed the lowest of them and further starts, with the charge +1, 0 or −1. Each charge's lowest state was then solved again, in every functional, with a free spin and a search for lower electronic states. A charge counts only if it stays at the defect. Its periodic images are removed by this study's own solution of Komsa and Pasquarello's model, with a Gaussian charge and a fitted dipole between layers of calculated permittivity, lined up at the far atoms. As a check, HSE06 relaxed each state again in a cell of twice the area, without that search. A layer's band edges are calculated apart, in the same functional on a k-mesh, and lined up by the potential at its inner atoms. They are the bulk material's, and lack a thin layer's confinement, though a monolayer's are those of the lone sheet. A crystal's have r²SCAN's shift from spin–orbit coupling, which nothing else has, and a glass's lie in the tails of its bands. No energy has vibrations or temperature.", "known_errors": "Against 10 measured levels of dangling bonds at Si and SiC under SiO₂, HSE06 was 0.58 eV off on average (28% of the gap). That failed our check, as it did no better between like cases than predicting no change. On Si its +1/0 levels were on average 0.31 eV too low (28%), and its 0/−1 levels 0.13 eV too high (12%). On SiC those of a C adatom over a second-layer C, which may not be the measured centre, were 2.01 eV too high (62%). On the hollow site, which was tried afterwards, its +1/0 level was 0.43 eV too low (13%), and its 0/−1 level 0.92 eV too high (28%). Against 46 measured levels of main-group defects in bulk crystals, placed in the middle of such stacks' channels, HSE06 gave a value for 43, and was 0.13 eV off on average (7% of the gap). That missed our marks, but beat predicting no change between like cases. Against 24 measured levels of transition metals placed likewise, HSE06 was 0.18 eV off on average (13% of the gap). That passed our check. Against 9 measured levels in insulators, which are less surely assigned, HSE06 gave a value for 7, and was 0.54 eV off on average (8% of the insulator's calculated gap), mostly too low. That missed our marks, but beat predicting no change between like cases. Against 36 measured valence offsets at insulators, HSE06 was 0.73 eV off on average (36% of their size), mostly too low. That missed our marks, but beat predicting no change between like cases. HSE06's isotropic hyperfine couplings were a median of 22% from 9 measured ones. That missed our marks, but beat predicting no change between like cases. This stack's HSE06 barrier for holes from Al₀.₂₅Ga₀.₇₅N into amorphous SiO₂, at its (0001) face, is 2.27 eV (70%) under one laboratory's measurement. A 4×4 k-mesh moved r²SCAN's formation energies of seven defects by up to 0.03 eV (about 1%) in a stack on Si that is 12 Å wide, and a Si vacancy's by 0.18 eV (about 5%) in one of 11 Å. The search for forms had one round unless the method says two, and it can miss a lower one, above all in a glass. After one round, a harder search put some charge over 0.1 eV lower in r²SCAN in 18 of 70 random defects, by 0.55 eV on average (19% of those formation energies) and up to 1.3. After two, a third round did so in 8 of 50 others, by 0.47 eV on average (23% of those formation energies) and up to 1.0. A state with fewer than two unpaired electrons had our DFT code's light search for lower electronic states, and its standard one lowered none of 180 such states. In 139 defects, VASP's r²SCAN levels on the same structures differed by 0.02 eV on average (0.8% of the first layer's HSE06 gap).", "notes": ["None of the other charges that were tried gave HSE06 a deep level in that range. This cell can't show a shallow level.", "The defect may have further levels in its own layer's wider gap, since a charge whose orbital lies in the bands of Al₀.₂₅Ga₀.₇₅N can't be kept on it here."], "conventions": "Edges, levels and orbitals count from each functional's own valence edge of Al₀.₂₅Ga₀.₇₅N, where that layer comes nearest to the defect. A formation energy has the Fermi level there, and exchanges atoms with fcc Al and Si. A solid element has its r²SCAN structure, a dense k-mesh, and no spin unless it's Cr, Mn, Fe, Co or Ni. A hybrid's energy for a metal is a doubtful zero, as the program often warned there of an unstable state, and its search lowered Co and Ni by 0.1 to 0.3 eV an atom. Atoms keep their numbers in the clean stack. The near atoms' places count from the defect's centre, with z across the layers. Each is at its periodic image nearest that, so a bond may cross the cell's edge. An IAO charge is an atom's charge in our DFT code's intrinsic atomic orbitals.", "the_site_in_the_clean_stack_in_HSE06": {"atoms": [{"atom": "Si181", "bonds_angstrom": ["O 1.607", "O 1.609", "O 1.614", "O 1.634"], "bond_angles_degrees": [103.9, 109.2, 109.8, 110.2, 110.5, 113.1], "iao_charge": 1.85}]}, "band_edges_eV": {"HSE06": {"Al₀.₂₅Ga₀.₇₅N": {"valence": 0.0, "conduction": 3.72}, "amorphous SiO₂": {"valence": -1.01, "conduction": 6.46}}, "HISS": {"Al₀.₂₅Ga₀.₇₅N": {"valence": 0.0, "conduction": 4.6}, "amorphous SiO₂": {"valence": -1.26, "conduction": 7.28}}, "TASK": {"Al₀.₂₅Ga₀.₇₅N": {"valence": 0.0, "conduction": 3.68}, "amorphous SiO₂": {"valence": -0.91, "conduction": 7.59}}, "r²SCAN": {"Al₀.₂₅Ga₀.₇₅N": {"valence": 0.0, "conduction": 2.9}, "amorphous SiO₂": {"valence": -0.74, "conduction": 5.62}}, "G₀W₀ from HSE06, in the bulk crystal, on HSE06's scale, with no like correction to the defect's levels": {"known_error": "G₀W₀'s edges aren't shown to be better than the hybrids'. It has no vertex terms or vibrations, its gap of Si is 1.41 eV, or 26% over the 1.12 measured at room temperature, and a start from r²SCAN made seven crystals' gaps 6 to 15% narrower.", "Al₀.₂₅Ga₀.₇₅N": {"valence": -0.83, "conduction": 3.65}}}, "lowest held charges as the Fermi level rises through the gap of Al₀.₂₅Ga₀.₇₅N": {"HSE06": ["−1"], "HISS": ["−1"], "TASK": ["−1"], "r²SCAN": ["−1"]}, "charge_states": [{"charge": "−1", "formation_energy_eV": {"HSE06": 3.14, "HISS": 3.61, "r²SCAN": 2.41}, "in_HSE06": {"net_spin_moment_mu_B": 0, "atoms": [{"atom": "Al267", "bonds_angstrom": {"O245": 1.667, "O265": 1.699, "O264": 1.7}, "bond_angles_degrees": [113.9, 120.8, 123.1], "iao_charge": 1.49}, {"atom": "Al144", "bonds_angstrom": {"O263": 1.795, "N132": 1.917, "N126": 1.936, "N131": 1.956}, "bond_angles_degrees": [102.7, 105.3, 106.1, 106.4, 108.6, 126.8], "iao_charge": 1.17, "iao_charge_in_the_clean_stack": 1.19}, {"atom": "O154", "bonds_angstrom": {"Si178": 1.61, "Ga142": 1.832}, "bond_angles_degrees": [128.7], "iao_charge": -0.87, "iao_charge_in_the_clean_stack": -0.86}], "new_bonds_angstrom": {"Al144–O263": 1.8, "O245–Al267": 1.67, "O264–Al267": 1.7, "O265–Al267": 1.7}, "broken_bonds_angstrom": {"Al144–O154": 3.39}, "largest_move_of_a_host_atom_angstrom": {"within 5 Å": 1.62, "beyond": 1.63}, "included_correction_for_periodic_images_eV": 0.09, "near_atoms_angstrom": {"Al267": [0.0, 0.0, 0.0], "O245": [-0.43, 1.54, -0.47], "O265": [1.49, -0.67, -0.46], "O264": [-0.93, -0.61, 1.28], "O261": [0.89, 0.28, -2.68], "Si204": [1.97, -0.68, -1.99], "Si190": [-0.75, -0.16, 2.82], "O231": [0.83, 0.14, 2.93], "Si191": [-0.9, 2.75, -1.37], "O263": [-1.88, -1.31, -2.47], "O211": [3.14, -0.23, 1.58], "O234": [-1.52, 1.26, 3.13], "Si194": [2.39, 0.45, 2.87], "O223": [-3.53, -1.49, -0.08], "O241": [2.04, -2.16, -2.59], "O151": [-1.0, 2.43, -2.98], "O266": [-2.4, 3.11, -0.87], "Si178": [-3.16, -1.93, -1.63], "Al144": [-1.49, -1.65, -4.19], "N132": [-1.03, 0.04, -4.98], "O154": [-4.45, -1.64, -2.54], "N131": [-0.19, -2.94, -4.86], "Ga142": [-4.52, -1.0, -4.26], "N126": [-3.15, -2.26, -4.98]}}, "change of HSE06's formation energy in a cell of twice the area, eV": 0.03, "higher_forms_without_the_electronic_search": {"HSE06": [{"eV_higher": 0.14, "net_spin_moment_mu_B": 0, "new_bonds_angstrom": {"O245–Al267": 1.73, "O263–Al267": 1.75, "O264–Al267": 1.73, "O265–Al267": 1.77}}], "r²SCAN": [{"eV_higher": 0.16, "net_spin_moment_mu_B": 0, "new_bonds_angstrom": {"O245–Al267": 1.73, "O263–Al267": 1.75, "O264–Al267": 1.73, "O265–Al267": 1.77}}, {"eV_higher": 0.86, "net_spin_moment_mu_B": 0, "new_bonds_angstrom": {"Al144–O261": 2.05, "Si204–O263": 1.77, "O245–Al267": 1.69, "O263–Al267": 1.9, "O264–Al267": 1.7, "O265–Al267": 1.76}, "broken_bonds_angstrom": {"Si204–O243": 3.83}}, {"eV_higher": 0.96, "net_spin_moment_mu_B": 0, "new_bonds_angstrom": {"Si204–O263": 1.84, "O245–Al267": 1.7, "O263–Al267": 1.87, "O264–Al267": 1.7, "O265–Al267": 1.75}, "broken_bonds_angstrom": {"Si204–O243": 3.58}}]}}], "to_add_to_HSE06's_formation_energies_eV": {"with Si from amorphous SiO₂ that is in equilibrium with the element O": -8.58}, "charges_tried_and_not_held": {"HSE06": {"+1": "the charge or a change of bonds went elsewhere in the stack", "0": "an electron lay in the stack's own empty states, wholly or in part"}, "r²SCAN": {"+1": "the charge or a change of bonds went elsewhere in the stack"}}, "agreement_of_the_functionals": {"formation_energies_of_one_sign": "1 of 1"}, "run_times": ["r²SCAN relaxation in our DFT code (266 atoms): 43 s on 16 vCPUs (AMD EPYC).", "search of the defect's forms with the learned potential PET-MAD, 2 runs (266 atoms): 201 to 313 s each on 16 vCPUs (AMD EPYC).", "r²SCAN single point with a search for lower states in our DFT code (266 atoms): 146 s on 16 vCPUs (AMD EPYC).", "r²SCAN rough single points on the proposed forms in our DFT code, 3 runs (266 atoms): 138 to 193 s each on 16 vCPUs (AMD EPYC 9755, Intel Xeon 6975P-C).", "r²SCAN relaxation in our DFT code, 14 runs (266 atoms): 11 to 22 s each on one H100.", "relaxations with a learned potential, and not DFT, 4 runs (266 atoms): 4 to 29 s each on one shared H100.", "r²SCAN single point with a search for lower states in our DFT code, 2 runs (266 atoms): 12 to 27 s each on one H100.", "HSE06 relaxation in our DFT code, 6 runs (266 to 532 atoms): 18 to 56 s each on one H100.", "HSE06 single point with a search for lower states in our DFT code (266 atoms): 35 s on one H200.", "HSE06 single point with a search for lower states in our DFT code (266 atoms): 39 s on one H100.", "HISS single point with a search for lower states in our DFT code, 2 runs (266 atoms): 52 to 73 s each on one H100.", "TASK single point with a search for lower states in our DFT code (266 atoms): 14 s on one H100.", "TASK single point with a search for lower states in our DFT code (266 atoms): 122 s on 16 vCPUs (AMD EPYC).", "HSE06 relaxation in our DFT code (532 atoms): 41 s on one H200."]}